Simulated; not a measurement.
{"formula": "CuInZrSe3", "space_group": "Cmcm", "property": "point defect", "of": {"defect": "Cu on In's site"}, "method": {"name": "HSE06 supercell at one k-point, with the atoms held where r²SCAN left them after a search in PBEsol, and corrected for its size", "program": "VASP 6.6.1, with our DFT code for the band gap and the permittivities, and pydefect 0.10.1 for the correction"}, "notes": ["Charges from +2 to −2 were calculated, in a supercell of 60 atoms whose images lie 10.1 Å apart. There, at one mean-value k-point, away from Γ, VASP relaxed 17 defect structures with PBEsol, and then, with r²SCAN, the best at each charge that the defect held. A relaxation stops, often at its first step in the second functional, once it is predicted to gain under 4 meV more in the first or 8 meV in the second, and that gain is counted. One that runs out of steps may have up to 50 meV left. The size correction (after Kumagai and Oba) uses a static permittivity of 40 to 75 by axis, from our DFT code's perturbation theory with r²SCAN. That functional gives this crystal a direct gap of only 0.44 eV, so the permittivity is a rough one, from a coarse k-mesh that avoids the points of high symmetry.", "VASP then ran HSE06 on one of the defect's structures and on the perfect cell, with the atoms held. Those are the states that were stable in r²SCAN or might become so, with any other spin that lay lowest in PBEsol but that neither of the two could hold, and the hybrid hasn't tested any other charge. The valence-band top is the perfect cell's highest level, moved by r²SCAN's step from its k-point to the true top, and the gap of 0.8 eV is HSE06's by our DFT code.", "Where Cu has a partly filled d or f shell, its levels are less sure, since its structures and spins come from semilocal functionals, and a hybrid too can misplace such a shell.", "The remaining notes are on the crystal's structure and ground state.", "r²SCAN puts Cu's and Ag's filled d levels too high, so such a compound's gap is typically 0.6 to 1.1 eV too narrow, and can close."], "caution": "Some of these results are doubtful; see the notes after them.", "structure": {"cell": {"a": 3.845, "b": 14.425, "c": 10.137}, "sites": [["Cu", "4c", 0, 0.4647, 0.25], ["In", "4c", 0, 0.749, 0.25], ["Zr", "4a", 0, 0, 0], ["Se", "4c", 0, 0.0691, 0.25], ["Se", "8f", 0, 0.3716, 0.0532]], "relaxed_in": "r²SCAN", "starting_structure": "a calculated one from the Alexandria database"}, "values": {"host_band_gap_eV": 0.79, "stable_charges": [0], "transition_levels": []}, "ground_state": {"method": "r²SCAN", "program": "our DFT code", "energy_above_hull_meV_per_atom": 51, "magnetic_order": "none"}, "notes_on_the_results": {"notes": ["The defect is neutral at every Fermi level, with no level found in the gap. No positive state was found to be stable in the gap. No negative state was found to be stable in the gap.", "Counting from the valence-band top, the study from r²SCAN's energies, in the same gap, has no level in the gap.", "At a charge of 0, it has 4 Se at 2.40 to 2.69 Å, where In had 8 Se at 3.23 to 3.53 Å, 2 Cu at 3.66 Å and 2 In at 3.84 Å (of which 2 Cu are now 4.37 Å away, 2 In are now 4.96 Å away and 5 Se are now 4.64 to 5.49 Å away), and lies 3.2 Å off the site.", "At a charge of 0 it has moved so far that it is really an interstitial beside a vacancy. An electron that might trap itself beside it wasn't sought. Only the nearest neighbours are listed, so longer bonds may be left out."], "on_the_method": {"known_error": "This sort of defect wasn't checked systematically, but donors' levels deeper than 0.1 eV were 0.3 eV from measured ones on average, and anion vacancies' 0.5 eV."}}, "run_times": {"this_property": ["Our DFT code, r²SCAN single point, 2 runs (12 atoms): 12 s (48 k-points) and 21 s (144 k-points) on 4 vCPUs (AMD EPYC).", "Our DFT code, HSE06 single point with band energies (12 atoms, 81 k-points, bands at 4 k-points): 4.2 min on 16 vCPUs (AMD EPYC).", "Our DFT code, HSE06 single point (12 atoms, 81 k-points): 1.8 min on 16 vCPUs (AMD EPYC).", "Our DFT code, r²SCAN single point with band energies (12 atoms, 80 k-points, bands at 4 k-points): 17 s on 4 vCPUs (AMD EPYC).", "Our DFT code, r²SCAN DFPT permittivity and Born charges with their ground state (12 atoms, 48 k-points): 4.4 min on 16 vCPUs (AMD EPYC).", "Our DFT code, r²SCAN DFPT Γ-point phonons with their ground state (12 atoms, 48 k-points): 22 min on 16 vCPUs (AMD EPYC).", "pydefect, finite-size charge corrections, 14 runs: 2 to 3 s each on 4 vCPUs (AMD EPYC), summing to 37 s.", "Its runs, timed or not, include those on the perfect crystal, and the semilocal search for the defect's structures."]}}